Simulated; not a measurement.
{"formula": "ScMg2Cu", "space_group": "I4/mmm", "property": "orbital make-up of the electronic states", "method": {"name": "r²SCAN, with Löwdin's projections of the states", "program": "our DFT code", "known_error": "In our tests on 61 crystals, our DFT code and VASP agreed within 0.05 eV on a centre and 1 point on a share nine times in ten, but another choice of orbitals often changes a share by 10 to 60% of itself, and typically moves a centre by 0.1 eV, or by 0.3 for an early metal's d and 0.7 for a metal's p."}, "notes": ["Our DFT code projects the states on free atoms' orbitals, made orthogonal by Löwdin's method, and our own script averages over energy, so counts and shares are approximate.", "A shell's centre is the mean energy of the middle 80% of its filled states, over all its element's atoms, and its marks are the means around their 10% and 90% points. Its count includes its share of the bonds, so a formally empty shell has one too.", "Energies are from the Fermi level, and states are counted down to −12 eV, or −17 for Sc 3d. A shell may have gaps between its marks, so its centre is a mean and needn't be a level. Weight in a distant band can pull a mark far out, and the centre too.", "Densities of states are of both spins, and are converged to about 5%, except beside narrow peaks and in dips. Those at the Fermi level are averaged over about 0.1 eV, so beside a steep edge they take in its tail.", "The rest of the states lies in shells that aren't named, such as most elements' outer s, or in no orbital, as between the atoms. Most metals' empty p shells aren't projected on, so their neighbours' counts and shares take in part of that weight.", "The d shell of Sc is wide enough to take in part of the neighbours' states, so its weight in the filled states and at the Fermi level can be too high."], "structure": {"cell": {"a": 4.473, "c": 15.62}, "sites": [["Sc", "4e", 0, 0, 0.1515], ["Mg", "4c", 0, 0.5, 0], ["Mg", "4e", 0, 0, 0.3532], ["Cu", "4d", 0, 0.5, 0.25]], "relaxed_in": "r²SCAN", "starting_structure": "a calculated one from the Alexandria database"}, "values": {"filled_shells": {"Sc 3d": {"electrons_per_atom": 2.2, "centre_eV": -1.4, "lower_mark_eV": -3.8, "upper_mark_eV": -0.1}, "Cu 3d": {"electrons_per_atom": 9.7, "centre_eV": -3.26, "lower_mark_eV": -3.8, "upper_mark_eV": -2.7}}, "states_at_the_fermi_level_per_eV_per_atom": 0.7, "mean_states_per_eV_per_atom_in_ranges_from_the_fermi_level": {"−1.5 to 0 eV": 0.54, "−0.3 to 0 eV": 0.67, "0 to 0.3 eV": 0.64, "0 to 1.5 eV": 0.52}, "shares_at_the_fermi_level_percent": {"Sc 3d": 57, "Cu 3d": 5, "the rest": 38}, "states_at_the_fermi_level_per_eV_per_atom_of_its_element": {"Sc 3d": 1.61, "Cu 3d": 0.14}}, "ground_state": {"method": "r²SCAN", "program": "our DFT code", "energy_above_hull_meV_per_atom": 17, "magnetic_order": "none"}, "notes_on_the_results": {"notes": ["Within 1.5 eV of the Fermi level the density of states, per eV and atom and averaged over about 0.1 eV, is highest (0.70) at the Fermi level. It stays above half of that from −1.23 to +0.58 eV. Within 1.5 eV of the Fermi level it is lowest (0.29) at +0.70 eV."]}, "run_times": {"this_property": ["Our DFT code, r²SCAN single point with density of states (8 atoms, 8×8×8 k-mesh, 15×15×15 k-mesh for the density of states): 17 s on 16 vCPUs (AMD EPYC)."]}}